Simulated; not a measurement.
{"formula": "Zn3MnTe4", "space_group": "P-43m", "property": "band gap and magnetic moments under pressure", "method": {"name": "r²SCAN+rVV10, from cells of slightly less and more volume with the shape and atoms relaxed, at 0 K", "program": "dft", "known_error": "In our tests of r²SCAN on nine mostly stiff crystals without moments, the gap's dE/d ln V was on average 1.0 eV from the measured one and its dE/dP 7 meV per GPa, though a soft crystal's error per GPa can be many times that, and those tests say nothing of a magnet's slopes."}, "notes": ["The slopes leave out spin–orbit coupling, which can change them.", "The remaining notes are on the crystal's structure and ground state.", "Without a U, the gap in r²SCAN+rVV10 of a compound with moments on an open d shell can be several times too narrow.", "With spin–orbit coupling a gap in r²SCAN+rVV10 is usually too narrow, so it needn't be nearer the real one than the gap without.", "r²SCAN+rVV10 can choose the wrong magnetic order, or give one to a crystal that really has none."], "caution": "Some of these results are doubtful; see the notes after them.", "values": {"gap_slope_with_pressure_meV_per_GPa": null, "gap_slope_with_log_volume_eV": null, "least_direct_gap_slope_with_log_volume_eV": null, "log_moment_slope_with_log_volume": 0.09, "hydrostatic_bulk_modulus_GPa": 49.2}, "structure": {"cell": {"a": 6.137}, "sites": [["Zn", "3c", 0, 0.5, 0.5], ["Mn", "1a", 0, 0, 0], ["Te", "4e", 0.2541, 0.2541, 0.2541]], "relaxed_in": "r²SCAN+rVV10", "starting_structure": "a calculated one, made by putting other elements into a structure from the Materials Project or the Crystallography Open Database and relaxing it with the learned potential PET-OMat"}, "ground_state": {"method": "r²SCAN+rVV10", "program": "dft", "energy_above_hull_meV_per_atom": 18, "band_gap_eV": 1.74, "band_gap_with_spin_orbit_eV": 1.55, "magnetic_order": "antiferromagnetic"}, "notes_on_the_results": {"notes": ["With 2% less and more volume (steps of 0.02 in ln V), and the shape and atoms relaxed, in the same magnetic order, the pressure changes by +1.03 and −0.94 GPa, which is a bulk modulus of 49.2 GPa.", "The r²SCAN+rVV10 gap changes by −48 meV when squeezed and by −16 meV when stretched. Those make no single slope. The squeezed side alone gives a dE/d ln V of 2.38 eV and the stretched side −0.79, and neither counts as a result.", "The least direct gap changes by −46 meV when squeezed and by −17 meV when stretched. Those make no single slope. The squeezed side alone gives a dE/d ln V of 2.29 eV and the stretched side −0.87, and neither counts as a result.", "The integral of the spin density's size, which is 0.62 μB per atom, changes by −0.18% when squeezed and by +0.17% when stretched, so d ln m/d ln V is 0.09."]}, "run_times": {"this_property": ["r²SCAN+rVV10 relaxation in a fixed cell, 5 runs (16 atoms, 90 k-points, spin-polarised): from 23 s (1 step) to 46 s (3 steps) on 16 vCPUs (AMD EPYC), summing to 2.8 min.", "r²SCAN+rVV10 single point with band energies, 3 runs (16 atoms, 90 k-points, bands at 35 k-points, spin-polarised): 38 to 40 s each on 16 vCPUs (AMD EPYC), summing to 1.9 min.", "Together these used 76 vCPU-minutes."]}}